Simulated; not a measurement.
{"formula": "LaYNi2P2", "space_group": "P-3m1", "property": "Bader charges", "method": {"name": "r²SCAN, with Bader's analysis of the density", "program": "our DFT code", "known_error": "In our tests on over 100 crystals, our DFT code's and VASP's mean charges of an element differed by 0.01 e in the median, and by about 0.3 e at most, in perchlorates, where our DFT code's match a calculation with all the electrons."}, "notes": ["A Bader charge is not an oxidation state: in a salt it's usually smaller, and in an alloy it also counts how the atoms share the space.", "Our own script averages the atoms' charges, and gives any maximum of the density on a bond between two like atoms of a non-metal or metalloid to those atoms.", "Electrons between the atoms, as in an electride, count as an atom's unless the density has a maximum there."], "structure": {"cell": {"a": 3.933, "c": 8.027}, "sites": [["La", "1a", 0, 0, 0], ["Y", "1b", 0, 0, 0.5], ["Ni", "2d", "1/3", "2/3", 0.2581], ["P", "2d", "1/3", "2/3", 0.7337]], "relaxed_in": "r²SCAN", "starting_structure": "a calculated one from the Alexandria database"}, "values": {"mean_charges_e": {"La": 1.51, "Y": 1.79, "Ni": -0.38, "P": -1.26}, "mean_basin_volumes_Å3": {"La": 20.9, "Y": 14.4, "Ni": 15.1, "P": 21.1}}, "ground_state": {"method": "r²SCAN", "program": "our DFT code", "energy_above_hull_meV_per_atom": 3, "magnetic_order": "none"}, "run_times": {"this_property": ["Our DFT code, r²SCAN single point with Bader charges (6 atoms, 882 k-points): 19 s on 4 vCPUs (AMD EPYC)."]}}